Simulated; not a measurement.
{"formula": "ScZr4S8", "space_group": "R-3m", "property": "plasma frequency and Fermi velocity", "method": {"name": "r²SCAN", "program": "The DFT code and BoltzTraP2 26.3.1", "known_error": "In our tests on 28 metals, its plasma frequencies missed the measured ones by 13% in the median and were mostly too high, most of all in the magnets Fe and FeSn, at 1.7 and 2.6 times the measured."}, "notes": ["BoltzTraP2 interpolated the bands from 580 irreducible k-points. The sums over the Fermi surface are at 300 K, without spin–orbit coupling. The plasma frequency is Drude's, unscreened. All electrons are taken to have one mean free path λ, which isn't calculated. Correlations that make electrons heavier are left out."], "values": {"plasma_frequency_eV": 3.52, "rms_fermi_velocity_1e5_m_per_s": 5.56, "resistivity_times_mean_free_path_1e-16_ohm_m2": 23.1, "lowest_plasma_frequency_eV": 2.5, "highest_plasma_frequency_eV": 3.94, "resistivity_times_mean_free_path_along_best_axis_1e-16_ohm_m2": 18.5, "resistivity_times_mean_free_path_along_worst_axis_1e-16_ohm_m2": 45.8}, "structure": {"cell": {"a": 7.264, "c": 18.217}, "sites": [["Sc", "3a", 0, 0, 0], ["Zr", "3b", 0, 0, 0.5], ["Zr", "9d", 0.5, 0, 0.5], ["S", "6c", 0, 0, 0.2466], ["S", "18h", 0.1662, 0.8338, 0.5843]], "relaxed_in": "r²SCAN", "starting_structure": "a calculated one from the Alexandria database"}, "ground_state": {"method": "r²SCAN", "program": "dft", "energy_above_hull_meV_per_atom": 6, "magnetic_order": "none"}, "notes_on_the_results": {"notes": ["The plasma frequency is 3.94 eV in the ab plane and 2.50 along c, with a root mean square of 3.52. On their own k-mesh, these sums have 0.33 states per eV and atom at the Fermi level.", "The resistivity times λ is 18.5 × 10⁻¹⁶ Ω m² in the ab plane and 45.8 along c, with a harmonic mean of 23.1."]}, "run_times": {"this_property": ["r²SCAN single point with band energies, 7 runs (13 atoms, 196 k-points): from 9 s (bands at 85 k-points) to 37 s (bands at 320 k-points) on 16 vCPUs (AMD EPYC), summing to 2.5 min.", "BoltzTraP2, band interpolation and Boltzmann transport, 4 runs (13 atoms, 5 bands): from 2 s (231 irreducible k-points) to 4 s (580 irreducible k-points) on 4 vCPUs (AMD EPYC), summing to 14 s.", "Together these used 41 vCPU-minutes."]}}